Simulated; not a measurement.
{"formula": "K2NpSnSe4", "space_group": "P2/m", "property": "magnetic ground state among collinear orders", "method": {"name": "r²SCAN+rVV10", "program": "dft", "known_error": "On compounds of Ce, Yb and the actinides in our tests, it told rightly whether a magnet has a net moment or is an antiferromagnet in 29 of 41, and gave moments to 30 of 43 that have no magnetic order."}, "notes": ["The moments are spins alone, and a site's is that within a sphere whose radius is about 0.4 of its atom's shortest bond.", "A label such as Se1 counts that element's sites, in the structure's order.", "The values with spin–orbit coupling rest on a further run, with no atom moved and the spins started along c. All the others leave it out. A small change in an actinide's spin doesn't show that the coupling matters little.", "A partly filled 5f shell has several states in r²SCAN, and a calculation can end in one that is up to 0.1 eV per atom above the lowest, with another gap and another ranking of the magnetic orders.", "The moments on neptunium are the spins alone, without the orbital moment, which opposes the spin and is usually as large or larger. The real moments on neptunium, and their order, may be quite different, or they may vanish.", "r²SCAN puts the filled 5f levels of neptunium too high and the empty ones too low, so the real gap may be much wider than r²SCAN's."], "caution": "Some of these results are doubtful; see the notes after them.", "structure": {"cell": {"a": 7.511, "b": 4.262, "c": 7.798, "beta": 107.71}, "sites": [["K", "1a", 0, 0, 0], ["K", "1e", 0.5, 0.5, 0], ["Np", "1f", 0, 0.5, 0.5], ["Sn", "1g", 0.5, 0, 0.5], ["Se", "2m", 0.2249, 0, 0.7065], ["Se", "2n", 0.2458, 0.5, 0.2926]], "relaxed_in": "r²SCAN+rVV10", "starting_structure": "a calculated one from the Alexandria database"}, "values": {"magnetic_order": "antiferromagnetic", "kind_of_order_is_decided_in_this_method": true, "net_moment_μB_per_formula_unit": 0.0, "site_moments_μB": {"Np": [3.13, -3.13], "Se1": [0.06, -0.06], "Se2": [0.06, -0.06]}, "with_spin_orbit": {"sizes_of_spin_moments_μB": {"Np": 2.96}}, "without_it_on_the_same_k_points": {"sizes_of_spin_moments_μB": {"Np": 3.13}}, "list_of_orders": [{"order": "the ground state's order (spins opposed in none of the Np–Np pairs at 4.26 Å, all at 7.51 Å and none at 7.80 Å)", "energy_meV_per_magnetic_atom": -5.6}, {"order": "spins opposed in none of the Np–Np pairs at 4.26 Å, all at 7.51 Å and all at 7.80 Å", "energy_meV_per_magnetic_atom": -5.3}, {"order": "spins opposed in none of the Np–Np pairs at 4.26 Å, none at 7.51 Å and all at 7.80 Å", "energy_meV_per_magnetic_atom": -0.1}, {"order": "parallel spins", "energy_meV_per_magnetic_atom": 0}, {"order": "spins opposed in all of the Np–Np pairs at 4.26 Å, all at 7.51 Å and all at 7.80 Å", "energy_meV_per_magnetic_atom": 4.8}]}, "ground_state": {"method": "r²SCAN+rVV10", "program": "dft", "energy_above_hull_meV_per_atom": 13}, "notes_on_the_results": {"notes": ["By their coarse meshes of k-points, the list's energies can be several meV off.", "Spins are parallel out to 4.26 Å, and opposed in all of the Np–Np pairs at 7.51 Å and in none at 7.80 Å. The spins form alternating (100) layers, 7.2 Å apart.", "This is the lowest state found from eight collinear starts. The list's distances and energies, per Np, are from rougher runs with fewer k-points, on the structure relaxed from parallel spins. With the full k-points, and relaxed only where that promised a gain, this state lies 4.9 meV per Np below parallel spins. Relaxing this order promised next to no gain, so its structure is the one to which the parallel start relaxed. The list leaves out further states, from +5.2 up."]}}